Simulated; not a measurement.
{"formula": "Cr(SO4)2", "space_group": "P1", "property": "Bader charges", "method": {"name": "r²SCAN+U (U = 1 eV on Cr), with Bader's analysis of the density", "program": "our DFT code", "known_error": "In our tests on over 100 crystals, our DFT code's and VASP's mean charges of an element differed by 0.01 e in the median, and by about 0.3 e at most, in perchlorates, where our DFT code's match a calculation with all the electrons."}, "notes": ["Sites are numbered by element in the order of the structure's list, and are given only where an element's atoms differ by 0.05 e or more.", "A Bader charge is not an oxidation state: in a salt it's usually smaller, and in an alloy it also counts how the atoms share the space.", "Our own script averages the atoms' charges, and gives any maximum of the density on a bond between two like atoms of a non-metal or metalloid to those atoms.", "The remaining notes are on the crystal's structure and ground state.", "In our tests on oxides, the gap in r²SCAN with a U missed measured ones by 0.5 eV on average, and was about as often too wide as too narrow.", "r²SCAN+U can choose the wrong magnetic order, or give one to a crystal that really has none.", "With a U, an order of the d orbitals can distort a crystal far more than it really does."], "caution": "The crystal's structure or ground state is in some doubt; see the notes after the results.", "structure": {"cell": {"a": 8.047, "b": 8.139, "c": 8.737, "alpha": 91.03, "beta": 116.88, "gamma": 119.6}, "sites": [["Cr", "1a", 0, 0, 0], ["Cr", "1a", 0.01, 0.5042, 0.5197], ["Cr", "1a", 0.4212, 0.6998, 0.1294], ["S", "1a", 0.1999, 0.316, 0.8196], ["S", "1a", 0.2258, 0.4033, 0.3225], ["S", "1a", 0.4956, 0.8779, 0.8278], ["S", "1a", 0.4989, 0.0959, 0.3106], ["S", "1a", 0.9229, 0.811, 0.3213], ["S", "1a", 0.9315, 0.6092, 0.8175], ["O", "1a", 0.027, 0.3391, 0.6757], ["O", "1a", 0.0638, 0.986, 0.4722], ["O", "1a", 0.0709, 0.2343, 0.1529], ["O", "1a", 0.077, 0.1112, 0.8253], ["O", "1a", 0.0776, 0.3789, 0.3912], ["O", "1a", 0.1637, 0.7019, 0.9792], ["O", "1a", 0.2755, 0.4397, 1], ["O", "1a", 0.2887, 0.5919, 0.2707], ["O", "1a", 0.3114, 0.0738, 0.1416], ["O", "1a", 0.3254, 0.7108, 0.6526], ["O", "1a", 0.3876, 0.374, 0.8034], ["O", "1a", 0.4196, 0.4097, 0.451], ["O", "1a", 0.4338, 0.0096, 0.8463], ["O", "1a", 0.4518, 0.0471, 0.4481], ["O", "1a", 0.5222, 0.7764, 0.973], ["O", "1a", 0.5636, 0.9669, 0.2595], ["O", "1a", 0.6818, 0.7102, 0.2812], ["O", "1a", 0.6936, 0.3038, 0.3624], ["O", "1a", 0.7128, 0.9704, 0.8389], ["O", "1a", 0.7799, 0.408, 0.7947], ["O", "1a", 0.8634, 0.7428, 0.8358], ["O", "1a", 0.9203, 0.8439, 0.1555], ["O", "1a", 0.9639, 0.6362, 0.6574], ["O", "1a", 0.9696, 0.6557, 0.3502]], "relaxed_in": "r²SCAN+U (U = 1 eV on Cr)", "starting_structure": "a calculated one from the Materials Project"}, "values": {"mean_charges_e": {"Cr": 2.14, "S": 4.09, "O": -1.29}, "charges_of_unlike_sites_e": {"Cr1": 2.07, "Cr2": 2.16, "Cr3": 2.19, "O1": -1.32, "O2": -1.26, "O3": -1.32, "O4": -1.32, "O5": -1.28, "O6": -1.31, "O7": -1.24, "O8": -1.27, "O9": -1.34, "O10": -1.29, "O11": -1.28, "O12": -1.29, "O13": -1.29, "O14": -1.29, "O15": -1.27, "O16": -1.25, "O17": -1.2, "O18": -1.3, "O19": -1.32, "O20": -1.28, "O21": -1.33, "O22": -1.36, "O23": -1.22, "O24": -1.32}, "mean_basin_volumes_Å3": {"Cr": 7.1, "S": 3.5, "O": 15.1}}, "ground_state": {"method": "r²SCAN+U", "program": "our DFT code", "energy_above_hull_meV_per_atom": 79, "magnetic_order": "ferromagnetic"}, "notes_on_the_results": {"notes": ["The basins leave out 4% of the cell, where the density is under 0.001 electrons per bohr³.", "The remaining notes are on the crystal's structure and ground state.", "The crystal's relaxation began in space group R3 with 33 atoms in the primitive cell, and didn't keep that symmetry."]}, "run_times": {"this_property": ["Our DFT code, r²SCAN+U single point with Bader charges (33 atoms, 120 k-points, spin-polarised): 3.5 min on 16 vCPUs (AMD EPYC)."]}}